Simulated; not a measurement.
{"formula": "Pd15CuZn4", "space_group": "P4/mmm", "property": "electric field gradients and quadrupole couplings", "method": {"name": "r²SCAN", "program": "dft", "known_error": "In our tests on 74 crystals, 83 quadrupole couplings of various elements lay typically 10% from the measured ones, and within 25% four times in five, though small ones can be far off."}, "caution": "Some of these results are doubtful; see the notes after them.", "values": {"sites": null}, "structure": {"cell": {"a": 3.863, "c": 19.344}, "sites": [["Pd", "1a", 0, 0, 0], ["Pd", "2e", 0, 0.5, 0.5], ["Pd", "2g", 0, 0, 0.1983], ["Pd", "2g", 0, 0, 0.3993], ["Pd", "4i", 0, 0.5, 0.0986], ["Pd", "4i", 0, 0.5, 0.2989], ["Cu", "1c", 0.5, 0.5, 0], ["Zn", "2h", 0.5, 0.5, 0.199], ["Zn", "2h", 0.5, 0.5, 0.3996]], "relaxed_in": "r²SCAN", "starting_structure": "a calculated one from the Alexandria database"}, "ground_state": {"method": "r²SCAN", "program": "dft", "energy_above_hull_meV_per_atom": 37, "magnetic_order": "none"}, "notes_on_the_results": {"notes": ["The gradients are for atoms at rest. Vzz is the tensor's principal value of largest size, in 10²¹ V/m², and η its asymmetry. C_Q is the size of eQVzz/h, for ⁶³Cu, which has spin 3/2 and Q = −220 mb (Stone, IAEA, INDC(NDS)-0833, 2021). A site's number counts its element's sites in the structure's order. None is given as a value, since a gradient at Cu didn't settle.", "The gradient at Cu didn't settle, since its Vzz of about −0.01 changes by 0.05 on a coarser mesh of k-points.", "Vzz at other sites: Pd1 +1.55, Pd2 −0.91, Pd3 −1.23, Pd4 −1.57, Pd5 +0.22, Pd6 −0.95, Zn1 −0.10, Zn2 −0.06. Vzz at Pd2 and Pd5 is unsure, since it changes much with the k-points.", "At another element's site that isn't called unsure, a coarser mesh of k-points may change the gradient by up to a quarter, or by 0.04 × 10²¹ V/m² where it is small."]}, "run_times": {"this_property": ["r²SCAN single point with electric field gradients, 2 runs (20 atoms): 27 s (324 k-points) and 48 s (676 k-points) on 16 vCPUs (Intel Xeon)."]}}